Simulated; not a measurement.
{"formula": "SrMg2CrH8", "space_group": "P-3m1", "property": "electric field gradients and quadrupole couplings", "method": {"name": "r²SCAN", "program": "dft", "known_error": "In our tests on 74 crystals, none a known magnet or with a U, 83 quadrupole couplings lay typically 10% from the measured ones, but small ones can be far off, and in four salts with nearly degenerate d orbitals Fe's Mössbauer splittings were mostly 1.6 to 3 times too large."}, "notes": ["The gradients are for atoms at rest. Vzz is the tensor's principal value of largest size. A coupling is the size of eQVzz/h, for the isotope's tabulated quadrupole moment Q (Stone, IAEA, INDC(NDS)-0833, 2021). A site's number counts its element's sites in the structure's order.", "The gradients are those of the magnetic state, whose order, uneven filling of the orbitals or slight distortion can give a site a gradient or an asymmetry that the structure's symmetry forbids. Where it makes a site's atoms differ, the largest is given. An NQR line leaves out the hyperfine field of that order, which would split it.", "Our tests had no ²H.", "The remaining notes are on the crystal's structure and ground state.", "r²SCAN can give a metal moments that are too large, or that the real one lacks, and can choose the wrong order.", "r²SCAN puts the magnetic metals Cr, Fe and Co too low in energy beside many of their compounds, so this crystal's energy above the hull may be too high."], "caution": "The crystal's structure or ground state is in some doubt; see the notes after the results.", "values": {"sites": {"Sr": {"Vzz_1e21_V_per_m2": -2.33, "asymmetry": 0.0, "isotope": "87Sr", "quadrupole_coupling_size_MHz": 17.2, "highest_NQR_line_MHz": 2.86}, "Mg": {"Vzz_1e21_V_per_m2": -0.9, "asymmetry": 0.0, "Vzz_axis": "along c (towards a neighbouring H)", "isotope": "25Mg", "quadrupole_coupling_size_MHz": 4.34, "highest_NQR_line_MHz": 1.3}, "Cr": {"Vzz_1e21_V_per_m2": 1.7, "asymmetry": 0.0, "isotope": "53Cr", "quadrupole_coupling_size_MHz": 6.17, "highest_NQR_line_MHz": 3.09}, "H1": {"Vzz_1e21_V_per_m2": 0.28, "asymmetry": 0.0, "isotope": "2H", "quadrupole_coupling_size_MHz": 0.019, "highest_NQR_line_MHz": 0.014}, "H2": {"Vzz_1e21_V_per_m2": 0.69, "asymmetry": 0.15, "isotope": "2H", "quadrupole_coupling_size_MHz": 0.048, "highest_NQR_line_MHz": 0.038}}}, "structure": {"cell": {"a": 4.626, "c": 6.593}, "sites": [["Sr", "1a", 0, 0, 0], ["Mg", "2d", "1/3", "2/3", 0.3716], ["Cr", "1b", 0, 0, 0.5], ["H", "2d", "1/3", "2/3", 0.0836], ["H", "6i", 0.169, 0.831, 0.6488]], "relaxed_in": "r²SCAN", "starting_structure": "a calculated one, made by putting other elements into a structure from the Materials Project or the Crystallography Open Database and relaxing it with the learned potential PET-OMat"}, "ground_state": {"method": "r²SCAN", "program": "dft", "energy_above_hull_meV_per_atom": 37, "magnetic_order": "ferromagnetic", "kind_of_order_is_decided_in_this_method": false}, "notes_on_the_results": {"notes": ["At Sr, Cr, H1 and H2, a coarser mesh of k-points may change the gradient by up to a quarter, or by 0.04 × 10²¹ V/m² where it is small.", "The remaining notes are on the crystal's structure and ground state.", "The magnetic order is undecided, since the lowest states are too close to rank with confidence.", "The ground state's Fermi level lies about 0.7 eV above a gap of about 1.1 eV, with 1 electron between them for every 12 atoms."]}, "run_times": {"this_property": ["r²SCAN single point with electric field gradients, 2 runs (12 atoms, spin-polarised): 19 s (864 k-points) and 27 s (1,920 k-points) on 16 vCPUs (Intel Xeon)."]}}